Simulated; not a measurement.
{"material": "amorphous B₀.₉Si₀.₁O₁.₅₅ on GaN", "family": "amorphous insulators on GaN and silicon carbide", "design": {"channel": "GaN", "host": "B", "guest": "Si", "share": 0.1, "nitrogen": 0}, "what": "one cell of amorphous B₀.₉Si₀.₁O₁.₅₅", "formula": "B46O79Si5", "method": "Quenched from the melt with the learned potential PET-MAD, which also gave the vibrations, and relaxed with its cell in r²SCAN (our DFT code). The gap with vibrations is from one snapshot, so its difference from the gap at rest is noisy. A gap is at Γ. It passes over one filled level for every 20 anions, and up to as many empty ones that are spread over fewer than ten atoms. The optical permittivity is from r²SCAN in VASP.", "check_against_measurements": {"summary": "Barriers for holes were compared with 18 photoemission values from three groups, mostly of simple oxides on GaN. A change of insulator within one group's values was 0.63 eV off, against 1.03 eV for predicting no change, but among the metal oxides alone it was hardly better than predicting no change. Barriers for electrons failed the same check (1.6 eV off, no better than no change), and oxynitrides, the interface's own dipole and the other properties are unchecked.", "properties": {"barrier for holes": {"bar": "missed, with an error in a change of 0.63 eV, where 0.5 was allowed and predicting no change gives 1.03", "least_change_taken_as_resolved": "0.65 eV"}}, "failed": {"barrier for electrons": "an error in a change of 1.63 eV, against a bar of 0.50 and 1.60 for predicting no change"}}, "known_limit": "Against 12 measured cases on GaN and SiC, ten of this method's conduction edges were within about 0.8 eV, as often high as low. MgO's was about 3 eV too low, and that of an oxide of Al and Ti 1.5 eV too high. So a change in the barrier for electrons between insulators was no better than predicting none.", "caveats": ["By our own rule, a cell is partly crystallised if its cations' strongest Bragg peak is over half a perfect crystal's. Glassy ones have 0.15 to 0.4 of it, and some lie between.", "The hybrid's gaps of these glasses can miss those of real films by about 2 eV either way. Silica's is 9.9 eV against a measured 8.9 (Afanas'ev and Stesmans, 2000), and MgO's barriers on GaN are 2.3 eV for holes and 0.1 for electrons, against a measured 1.2 and 2.8 (Supardan and colleagues, 2019)."], "quench_ps": 13.8, "partly_crystallised": false, "density_g_cm3": 1.553, "optical_permittivity_zz": 1.894, "gap_ev": {"r2scan": 6.585, "hse06": 7.601, "dielectric_dependent_pbe0": 11.136, "dielectric_dependent_pbe0_with_vibrations": 10.703}, "cations": {"B": {"anions_around": 2.978, "median_bond_angstrom": 1.367}, "Si": {"anions_around": 4.0, "median_bond_angstrom": 1.62}}, "largest_force_left_ev_angstrom": 0.104, "structure_from_learned_potential": {"lattice_angstrom": [[12.316, 0.0, 0.0], [0.0, 12.316, 0.0], [0.0, 0.0, 12.316]], "sites_fractional": [["O", 0.0422, 0.492, 0.691], ["O", 0.444, 0.6439, 0.3643], ["O", 0.2953, 0.3679, 0.8321], ["O", 0.8454, 0.9249, 0.5296], ["B", 0.8209, 0.9, 0.4238], ["O", 0.9831, 0.2001, 0.6614], ["O", 0.1061, 0.5001, 0.4825], ["O", 0.1109, 0.6355, 0.186], ["O", 0.5135, 0.7177, 0.9462], ["B", 0.6926, 0.6926, 0.8306], ["O", 0.6862, 0.4748, 0.4905], ["B", 0.4373, 0.783, 0.2098], ["Si", 0.7558, 0.4133, 0.1991], ["B", 0.3781, 0.581, 0.4256], ["B", 0.0884, 0.36, 0.9771], ["B", 0.5282, 0.6921, 0.4244], ["O", 0.1032, 0.6351, 0.8179], ["O", 0.2194, 0.9705, 0.5162], ["B", 0.9377, 0.1173, 0.721], ["B", 0.3986, 0.8739, 0.32], ["O", 0.3128, 0.5491, 0.8989], ["O", 0.5014, 0.8419, 0.2853], ["O", 0.0754, 0.2624, 0.9236], ["O", 0.3916, 0.0496, 0.951], ["B", 0.6022, 0.1915, 0.4793], ["B", 0.1873, 0.6682, 0.111], ["O", 0.6782, 0.1185, 0.2796], ["O", 0.5284, 0.242, 0.2666], ["O", 0.9536, 0.1232, 0.0294], ["O", 0.0808, 0.8364, 0.807], ["O", 0.4982, 0.1713, 0.444], ["B", 0.528, 0.7794, 0.8556], ["O", 0.9865, 0.6746, 0.3229], ["O", 0.9733, 0.3302, 0.3654], ["Si", 0.0474, 0.4277, 0.5761], ["B", 0.2021, 0.5519, 0.493], ["O", 0.2269, 0.136, 0.1905], ["B", 0.1282, 0.0268, 0.547], ["O", 0.9145, 0.1367, 0.8266], ["O", 0.2338, 0.587, 0.5951], ["B", 0.7383, 0.7399, 0.0317], ["B", 0.9106, 0.4156, 0.9271], ["O", 0.2697, 0.5672, 0.4052], ["O", 0.1746, 0.371, 0.0472], ["O", 0.6458, 0.7213, 0.0891], ["O", 0.3211, 0.1817, 0.8333], ["B", 0.7058, 0.0652, 0.3731], ["O", 0.0136, 0.4408, 0.9628], ["B", 0.3203, 0.535, 0.009], ["O", 0.1925, 0.7765, 0.0816], ["O", 0.6623, 0.4576, 0.8992], ["O", 0.1981, 0.0077, 0.3306], ["B", 0.9055, 0.8393, 0.0421], ["O", 0.259, 0.5934, 0.0773], ["B", 0.7471, 0.5128, 0.8528], ["O", 0.5098, 0.9221, 0.0582], ["O", 0.4131, 0.2894, 0.9646], ["B", 0.2606, 0.9731, 0.4148], ["O", 0.3665, 0.939, 0.4001], ["O", 0.8535, 0.4938, 0.8739], ["B", 0.3286, 0.4731, 0.8213], ["B", 0.6531, 0.4279, 0.0059], ["O", 0.632, 0.6649, 0.4053], ["O", 0.747, 0.7244, 0.9222], ["O", 0.9214, 0.9425, 0.08], ["O", 0.0605, 0.3329, 0.1951], ["O", 0.423, 0.5407, 0.5209], ["B", 0.0314, 0.8725, 0.8994], ["B", 0.4339, 0.9217, 0.744], ["O", 0.0835, 0.8195, 0.2365], ["O", 0.826, 0.7779, 0.0877], ["B", 0.0702, 0.733, 0.7709], ["B", 0.6371, 0.2183, 0.2535], ["O", 0.7038, 0.2942, 0.211], ["O", 0.1803, 0.9586, 0.1434], ["O", 0.9102, 0.0193, 0.6799], ["B", 0.9288, 0.9756, 0.5792], ["Si", 0.7154, 0.565, 0.3975], ["O", 0.9249, 0.3994, 0.5382], ["B", 0.4557, 0.3784, 0.0169], ["B", 0.2033, 0.0325, 0.2225], ["B", 0.4517, 0.9783, 0.0002], ["O", 0.1466, 0.1283, 0.5867], ["O", 0.4568, 0.8876, 0.6419], ["O", 0.4589, 0.7157, 0.1285], ["O", 0.0291, 0.9803, 0.5313], ["Si", 0.3621, 0.5839, 0.6296], ["O", 0.9658, 0.8021, 0.956], ["O", 0.0402, 0.9788, 0.9314], ["O", 0.5637, 0.3745, 0.0413], ["B", 0.0818, 0.2139, 0.6131], ["B", 0.1551, 0.8508, 0.1563], ["O", 0.7607, 0.97, 0.3626], ["B", 0.9729, 0.3566, 0.2572], ["B", 0.896, 0.3529, 0.4423], ["O", 0.6133, 0.7591, 0.7872], ["O", 0.3791, 0.5011, 0.7271], ["O", 0.8343, 0.617, 0.4145], ["B", 0.9743, 0.0155, 0.0153], ["O", 0.2528, 0.3223, 0.2169], ["B", 0.4564, 0.7846, 0.6011], ["O", 0.4565, 0.8623, 0.8355], ["O", 0.3335, 0.8162, 0.2461], ["O", 0.7902, 0.3251, 0.4261], ["O", 0.886, 0.4053, 0.2096], ["O", 0.3979, 0.4664, 0.05], ["O", 0.0223, 0.6946, 0.675], ["O", 0.7186, 0.5966, 0.7838], ["O", 0.4033, 0.7051, 0.6594], ["B", 0.8923, 0.7031, 0.3733], ["B", 0.5409, 0.7241, 0.0539], ["B", 0.367, 0.0831, 0.8462], ["O", 0.8562, 0.807, 0.3763], ["B", 0.2785, 0.2188, 0.2451], ["O", 0.7345, 0.4549, 0.0758], ["O", 0.6236, 0.2946, 0.5167], ["O", 0.6802, 0.1123, 0.4721], ["O", 0.351, 0.1956, 0.3258], ["O", 0.5054, 0.7657, 0.5045], ["O", 0.7074, 0.5032, 0.2814], ["O", 0.872, 0.3111, 0.939], ["O", 0.1163, 0.3162, 0.59], ["B", 0.1624, 0.3438, 0.1545], ["B", 0.459, 0.2033, 0.3456], ["O", 0.3869, 0.0216, 0.7571], ["Si", 0.9546, 0.208, 0.9282], ["B", 0.0546, 0.5953, 0.7229], ["B", 0.3416, 0.2801, 0.8803], ["B", 0.701, 0.3655, 0.4819], ["B", 0.059, 0.7113, 0.249]]}, "structure_after_r2scan": {"lattice_angstrom": [[12.788, 0.417, 0.022], [0.417, 12.089, -0.499], [0.022, -0.499, 13.187]], "sites_fractional": [["O", 0.9801, 0.534, 0.6726], ["O", 0.4321, 0.601, 0.4033], ["O", 0.3539, 0.4168, 0.8125], ["O", 0.8881, 0.9926, 0.492], ["B", 0.8575, 0.9196, 0.4158], ["O", 0.0131, 0.2273, 0.7064], ["O", 0.0931, 0.5193, 0.5023], ["O", 0.0915, 0.5968, 0.2001], ["O", 0.4582, 0.7619, 0.937], ["B", 0.6698, 0.6968, 0.8445], ["O", 0.7091, 0.4676, 0.4698], ["B", 0.3989, 0.7544, 0.1978], ["Si", 0.7906, 0.3938, 0.1902], ["B", 0.3653, 0.5596, 0.4679], ["B", 0.0645, 0.3302, 0.9984], ["B", 0.5226, 0.6503, 0.4339], ["O", 0.0919, 0.6101, 0.8127], ["O", 0.25, 0.0126, 0.5115], ["B", 0.9689, 0.1297, 0.7245], ["B", 0.3788, 0.8208, 0.3241], ["O", 0.3031, 0.5688, 0.9335], ["O", 0.4707, 0.802, 0.2665], ["O", 0.0405, 0.2229, 0.9721], ["O", 0.4861, 0.1086, 0.9075], ["B", 0.6107, 0.1912, 0.4262], ["B", 0.1673, 0.6266, 0.1348], ["O", 0.7265, 0.11, 0.256], ["O", 0.5642, 0.2021, 0.2103], ["O", 0.8644, 0.1278, 0.0059], ["O", 0.0579, 0.7882, 0.9202], ["O", 0.5161, 0.1756, 0.3804], ["B", 0.4989, 0.7953, 0.8499], ["O", 0.9506, 0.6476, 0.3109], ["O", 0.9812, 0.3297, 0.359], ["Si", 0.027, 0.452, 0.5791], ["B", 0.1883, 0.5609, 0.5185], ["O", 0.2356, 0.086, 0.1848], ["B", 0.1577, 0.0688, 0.5414], ["O", 0.9362, 0.1147, 0.82], ["O", 0.2106, 0.6141, 0.6116], ["B", 0.6751, 0.7571, 0.0347], ["B", 0.9128, 0.4088, 0.9152], ["O", 0.2622, 0.5497, 0.4421], ["O", 0.1468, 0.3478, 0.0606], ["O", 0.5835, 0.7203, 0.0686], ["O", 0.4165, 0.2327, 0.7921], ["B", 0.7337, 0.0568, 0.3434], ["O", 0.0085, 0.4183, 0.9602], ["B", 0.3173, 0.5306, 0.0278], ["O", 0.1679, 0.7353, 0.1121], ["O", 0.6865, 0.4957, 0.9294], ["O", 0.2202, 0.993, 0.3349], ["B", 0.8257, 0.8521, 0.0737], ["O", 0.2425, 0.5489, 0.101], ["B", 0.7628, 0.5317, 0.8689], ["O", 0.5692, 0.9558, 0.0057], ["O", 0.4913, 0.3502, 0.9204], ["B", 0.2741, 0.9637, 0.4176], ["O", 0.3581, 0.8857, 0.4099], ["O", 0.8664, 0.4999, 0.8745], ["B", 0.333, 0.5282, 0.8386], ["B", 0.6825, 0.4534, 0.0224], ["O", 0.6095, 0.6221, 0.3764], ["O", 0.7037, 0.7473, 0.9345], ["O", 0.815, 0.9654, 0.0742], ["O", 0.0936, 0.2959, 0.2234], ["O", 0.3978, 0.5364, 0.5648], ["B", 0.9839, 0.849, 0.9792], ["B", 0.4706, 0.9378, 0.7232], ["O", 0.0552, 0.7883, 0.2539], ["O", 0.7438, 0.7967, 0.1048], ["B", 0.0362, 0.7094, 0.8479], ["B", 0.6716, 0.1996, 0.2207], ["O", 0.723, 0.2876, 0.1952], ["O", 0.1515, 0.9221, 0.1766], ["O", 0.9512, 0.0492, 0.651], ["B", 0.9694, 0.0233, 0.5496], ["Si", 0.7221, 0.5571, 0.3857], ["O", 0.927, 0.4007, 0.523], ["B", 0.4943, 0.4184, 0.0081], ["B", 0.2039, 0.9987, 0.233], ["B", 0.5279, 0.027, 0.9556], ["O", 0.1619, 0.1633, 0.603], ["O", 0.4928, 0.8828, 0.6314], ["O", 0.4034, 0.7251, 0.0983], ["O", 0.0659, 0.0278, 0.5064], ["Si", 0.3326, 0.6217, 0.6481], ["O", 0.9162, 0.7948, 0.0361], ["O", 0.9746, 0.9624, 0.9801], ["O", 0.588, 0.4273, 0.0573], ["B", 0.0919, 0.2464, 0.6412], ["B", 0.1272, 0.8152, 0.1834], ["O", 0.7924, 0.9581, 0.3426], ["B", 0.9947, 0.3293, 0.2561], ["B", 0.9063, 0.3453, 0.4323], ["O", 0.5818, 0.7383, 0.7986], ["O", 0.3436, 0.6004, 0.7654], ["O", 0.8057, 0.6464, 0.4194], ["B", 0.8854, 0.0191, 0.022], ["O", 0.2704, 0.2716, 0.1728], ["B", 0.4633, 0.782, 0.5914], ["O", 0.4526, 0.8877, 0.8111], ["O", 0.3093, 0.7628, 0.2613], ["O", 0.8106, 0.3011, 0.4198], ["O", 0.9157, 0.3582, 0.1917], ["O", 0.4079, 0.4728, 0.0527], ["O", 0.9491, 0.7069, 0.7834], ["O", 0.7281, 0.6068, 0.802], ["O", 0.3757, 0.7423, 0.6325], ["B", 0.8819, 0.7041, 0.3795], ["B", 0.4853, 0.7371, 0.0322], ["B", 0.4564, 0.1298, 0.8087], ["O", 0.8927, 0.8115, 0.4141], ["B", 0.301, 0.1703, 0.2049], ["O", 0.7702, 0.4445, 0.0808], ["O", 0.6302, 0.2968, 0.463], ["O", 0.6835, 0.1033, 0.4299], ["O", 0.394, 0.1497, 0.2509], ["O", 0.5235, 0.7292, 0.5139], ["O", 0.7578, 0.4881, 0.2797], ["O", 0.8653, 0.3103, 0.9055], ["O", 0.1041, 0.3515, 0.6159], ["B", 0.1684, 0.3048, 0.1512], ["B", 0.4913, 0.1768, 0.2798], ["O", 0.4658, 0.0517, 0.7293], ["Si", 0.9279, 0.1924, 0.925], ["B", 0.0044, 0.6074, 0.7481], ["B", 0.4195, 0.3346, 0.8449], ["B", 0.7175, 0.3545, 0.4541], ["B", 0.0319, 0.6788, 0.2553]]}, "run_times": ["r²SCAN and HSE06 on the channel's crystal in our DFT code (4 atoms): 11 s on 16 vCPUs (Intel Xeon).", "melt, quench and vibrations of the glass with PET-MAD, 6 runs (130 atoms): 2,673 to 3,858 s each on 4 vCPUs (AMD EPYC).", "r²SCAN relaxation of the glass in our DFT code, 6 runs (130 atoms): 301 to 851 s each on 16 vCPUs (AMD EPYC).", "levels of the glass in our DFT code, once with HSE06 and twice with dielectric-dependent PBE0, 6 runs (130 atoms): 257 to 444 s each on 16 vCPUs (AMD EPYC).", "melt and quench of the insulator on the channel with PET-MAD, 10 runs (312 atoms): 668 to 2,491 s each on 16 vCPUs (AMD EPYC, Intel Xeon).", "r²SCAN relaxation of the stack in our DFT code, 10 runs (402 atoms): 448 to 689 s each on 16 vCPUs (AMD EPYC, Intel Xeon)."]}